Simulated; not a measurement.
{"formula": "Ba3SrLa2Te6", "space_group": "C2/m", "property": "electric field gradients and quadrupole couplings", "method": {"name": "r²SCAN+rVV10", "program": "dft", "known_error": "In our tests on 74 crystals, 83 quadrupole couplings of various elements lay typically 10% from the measured ones, and within 25% four times in five, though small ones can be far off."}, "notes": ["The gradients are for atoms at rest. Vzz is the tensor's principal value of largest size. A coupling is the size of eQVzz/h, for the isotope's tabulated quadrupole moment Q (Stone, IAEA, INDC(NDS)-0833, 2021). A site's number counts its element's sites in the structure's order.", "Spin–orbit coupling is left out, which can move the gradients at and beside Te. In our tests it moved some heavy elements' by next to nothing, and Bi's in Bi₂Se₃ by over half."], "caution": "Some of these results are doubtful; see the notes after them.", "structure": {"cell": {"a": 8.213, "b": 14.219, "c": 8.328, "beta": 109.16}, "sites": [["Ba", "2a", 0, 0, 0], ["Ba", "4g", 0, 0.3348, 0], ["Sr", "2d", 0, 0.5, 0.5], ["La", "4h", 0, 0.1669, 0.5], ["Te", "4i", 0.2395, 0, 0.73], ["Te", "8j", 0.2458, 0.3315, 0.7316]], "relaxed_in": "r²SCAN+rVV10", "starting_structure": "a calculated one from the Alexandria database"}, "values": {"sites": {"Ba1": {"Vzz_1e21_V_per_m2": -2.27, "asymmetry": 0.18, "isotope": "137Ba", "quadrupole_coupling_size_MHz": 13.0, "highest_NQR_line_MHz": 6.52}, "Ba2": {"Vzz_1e21_V_per_m2": -1.81, "asymmetry": 0.31, "isotope": "137Ba", "quadrupole_coupling_size_MHz": 10.3, "highest_NQR_line_MHz": 5.25}, "Sr": {"Vzz_1e21_V_per_m2": 0.53, "asymmetry": 0.23, "isotope": "87Sr", "quadrupole_coupling_size_MHz": 3.9, "highest_NQR_line_MHz": 0.648}, "La": {"Vzz_1e21_V_per_m2": 0.79, "asymmetry": 0.07, "Vzz_axis": "at 53° to its shortest bond (to Te)", "isotope": "139La", "quadrupole_coupling_size_MHz": 3.94, "highest_NQR_line_MHz": 0.843}, "Te1": {"Vzz_1e21_V_per_m2": -1.25, "asymmetry": 0.05}, "Te2": {"Vzz_1e21_V_per_m2": -1.26, "asymmetry": 0.04}}}, "ground_state": {"method": "r²SCAN+rVV10", "program": "dft", "energy_above_hull_meV_per_atom": 28, "magnetic_order": "none"}, "notes_on_the_results": {"notes": ["At La, a coarser mesh of k-points changes the gradient by 6%.", "At Ba1, Ba2, Sr, Te1 and Te2, a coarser mesh of k-points may change the gradient by up to a quarter, or by 0.04 × 10²¹ V/m² where it is small."]}, "run_times": {"this_property": ["r²SCAN+rVV10 single point with electric field gradients, 2 runs (12 atoms): 28 s (6×6×6 k-mesh) and 41 s (8×8×8 k-mesh) on 16 vCPUs (AMD EPYC)."]}}